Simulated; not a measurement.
{"formula": "Nb2NiOsSn2", "space_group": "I-42d", "property": "band gap", "method": {"name": "HSE06, without phonons or spin–orbit coupling, but for the values that name the coupling", "program": "dft", "known_error": "In our tests on eight compounds of Cr, Fe, Co or Ni without moments, HSE06's gap was always wider than the measured one, by 0.5 to 2.3 eV, about as much as it lay above plain r²SCAN's."}, "notes": ["In our tests on eight semiconductors of Ru or Ir, HSE06's gaps were 0.3 eV wider than measured on average, and r²SCAN's were the nearer in six.", "HSE06's band edges were sought on its k-mesh, at points where the ground state's bands lie at or near their edges, and where its own levels pointed to a narrower gap. So a place that symmetry doesn't fix is usually taken from those bands, and is only rough.", "The change that spin–orbit coupling makes to the gap is from HSE06 made self-consistent with it.", "Coordinates of k are in the reciprocal axes of the conventional cell."], "values": {"band_gap_eV": 0.59, "gap_type": "indirect", "valence_top_at": "Γ", "conduction_bottom_at": "near k = (0, 0, 0.78)", "least_direct_gap_eV": 0.91, "least_direct_gap_at": "Γ", "band_gap_with_spin_orbit_eV": 0.57, "least_direct_gap_with_spin_orbit_eV": 0.89}, "structure": {"cell": {"a": 6.11, "c": 12.181}, "sites": [["Nb", "8d", 0.2537, 0.25, 0.125], ["Ni", "4a", 0, 0, 0], ["Os", "4b", 0, 0, 0.5], ["Sn", "8d", 0.7656, 0.25, 0.125]], "relaxed_in": "r²SCAN", "starting_structure": "a calculated one from the Open Quantum Materials Database"}, "ground_state": {"method": "r²SCAN", "program": "dft", "energy_above_hull_meV_per_atom": 0, "band_gap_eV": 0.37, "band_gap_with_spin_orbit_eV": 0.36, "magnetic_order": "none"}, "run_times": {"this_property": ["HSE06 single point with band energies, 2 runs (12 atoms): 17 s (16 k-points, bands at 1 k-point) and 90 s (75 k-points, bands at 7 k-points) on 16 vCPUs (Intel Xeon).", "HSE06+SOC single point with band energies (12 atoms, 16 k-points, bands at 1 k-point): 2.9 min on 16 vCPUs (Intel Xeon).", "Together these used 75 vCPU-minutes."]}}